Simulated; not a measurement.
{"fragment": "H2O2", "formula": "H2O2", "covered_by": "O*, 10 in the cell, or 9.7 a nm²", "face": "Ir(111)", "about": "Part of a network of reactions for the thermal atomic layer deposition of Ir on itself. The slab was cut from the crystal at rev-vdW-DF2's lattice (a = 3.859 Å), and is 11.1 Å thick, with its lowest 67% of atoms held. In rev-vdW-DF2's tests of this slab with Cl, CO and an adatom, a finer k-mesh than the energies' moved an energy of adsorption by up to 0.02 eV (1.0%), a wider cell (where the site was the same) by 0.05 eV (2.3%), and more held layers by 0.06 eV (2.9%), where the percentages are of those energies' mean size.", "method": "Plane-wave PAW DFT in our DFT code. rev-vdW-DF2 made the structures and vibrations, from starts that learned potentials proposed, and r²SCAN+rVV10, optB88-vdW and RPBE are single points on those structures. optB88-vdW is close kin to rev-vdW-DF2, so their agreement shows little. RPBE has no dispersion, so it binds large fragments too weakly, to the slab and to each other. A star marks what is adsorbed. Energies are electronic, with no zero-point energy unless they say so. PET-MAD ran with D3 dispersion. The slab is Ir96, with its lowest 64 atoms held, in a cell of 1.03 nm² by 27.5 Å, with a dipole correction. Its k-mesh is 2×2 shifted for structures and 3×3 shifted for energies, which are extrapolated from a Gaussian smearing of 0.2 eV. Each energy had a search for lower electronic states. rev-vdW-DF2's also tested for a magnet, and the other methods have spin only where it found one. In a bond or a structure the slab's atoms are marked (s) and the layer's (l), and z is from the slab's highest atom under the layer alone. Atoms count as bonded within 1.22 times the sum of their covalent radii plus 0.1 Å, and hollows of different stacking aren't told apart. Wavenumbers are with the slab held still, so by the reduced mass the stretch of a bond to one of its atoms is too low, by up to about half where that atom is much the lighter. The layer is held still too, so the stretch of a heavy atom's bond to one of its light atoms can be several times too low. The layer's copies are spectators, and whatever the equation names is added to them. Every structure has that same count, which stay whole on the slab but are arranged anew, and its energy is taken against the layer alone, as its own search arranged it, which needn't be the lowest way. What is added can squeeze the spectators into the rest of a small cell, which can cost more than on a wide face at this coverage. Only a metal atom that is added, bare or in a complex, may bond to spectators, and not if one of its ligands is their like. Any other bond to one counts as another species, and so as another step. Whether such a layer would form, or last at a process's temperature, isn't tested here.", "the_layer_alone_in_rev-vdW-DF2": {"copies_by_their_bonds": {"O to 3 Ir": 10}}, "known_errors": ["Against 9 binding energies of H, O and small molecules on Ru, Rh and Ir, derived from measurements, the mean absolute error was 0.33 eV (29% of the mean size) in rev-vdW-DF2, 0.49 (43%) in r²SCAN+rVV10, 0.33 (29%) in optB88-vdW and 0.29 (25%) in RPBE. In rev-vdW-DF2, all of them were too strong. RPBE's error is mostly that of NH₃ and two alkanes, which it binds too weakly or not at all. In rev-vdW-DF2, 7 differences between them of over 0.2 eV (0.61 on average) were 25% off, and 100% had the right sign. So rev-vdW-DF2 missed our pass mark (0.2 eV and 25%, with differences under 50% off and 85% right in sign). Trends between faces are barely tested. No measured case had a halogen, a precursor or a large ligand, or was on Mo or a compound.", "That check is of clean faces. Among spectators only two values were checked, water's binding among O on Ru and CO's barrier to burning among O on Rh (with 0.44 of a layer, against the measured 0.5), and the mean absolute error was 0.18 eV (20% of the mean size) in rev-vdW-DF2, 0.33 (37%) in r²SCAN+rVV10, 0.18 (21%) in optB88-vdW and 0.27 (30%) in RPBE. These are too few for a pass.", "A lower arrangement may exist. A fragment that is no step's reactant has seldom had such a start.", "Of 161 random states and tops on covered faces, a search twice as long from another seed found one lower by over 0.1 eV for 29 (18%), by 1.12 eV at most, and only a higher one for 25. It found one for 1 of the 2 that had none.", "In 14 random cases with no spin in the narrower cells, VASP's r²SCAN+rVV10 gave the saddles' heights over their two ends within 0.008 eV of this program's on average (1.0% of their mean size), and 0.04 eV at worst."], "search": "The learned potential PET-MAD relaxed 72 starts, and then 48 changes to the lowest. Another learned potential relaxed the lowest again. DFT relaxed 5 of the proposed structures.", "reaction": "H2O2(g) → H2O2*", "its_energy_eV": {"covered": {"rev-vdW-DF2": -0.36, "r²SCAN+rVV10": -0.6, "optB88-vdW": -0.38, "RPBE": 0.32, "range": "0.92 eV, 222% of their mean size (0.24 eV without RPBE)", "signs": "differ, but only by RPBE's"}, "clean": {"rev-vdW-DF2": -0.66, "r²SCAN+rVV10": -0.84, "optB88-vdW": -0.66, "RPBE": -0.08}}, "rise_from_the_clean_face_eV": {"rev-vdW-DF2": 0.3, "r²SCAN+rVV10": 0.24, "optB88-vdW": 0.28, "RPBE": 0.39, "range": "0.15 eV, 50% of their mean size (0.06 eV without RPBE)", "signs": "agree"}, "in_rev-vdW-DF2": {"bonded": "O to 1 Ir", "bonded_on_the_clean_face": "O to 1 Ir", "bonds_to_the_slab_Å": {"O1–Ir(s)": [2.24]}, "own_bonds_Å": {"O1–H2": 0.99, "O1–O3": 1.47, "O3–H4": 0.99}, "bader_charge_e": 0.1, "bader_charges_e": {"O1": -0.57, "H2": 0.6, "O3": -0.51, "H4": 0.58}, "work_function_eV": {"the_layer_alone": 6.36, "with_it": 6.18}, "wavenumbers_cm-1": "55 114 142 180 306 445 628 791 1260 1397 3321 3461", "to_the_nearest_spectators_Å": ["H4–O(l) 1.84", "H2–O(l) 2.24", "O1–O(l) 3.16"], "structure_Å": "O1 0.00 0.00 2.13; H2 0.29 -0.91 2.38; O3 0.78 0.85 3.05; H4 1.57 1.10 2.51; Ir(s) 0.10 0.18 -0.10; O(l) 2.73 1.70 1.21; O(l) 0.17 -2.86 1.28; O(l) -2.47 1.77 1.26"}, "run_times": ["a search for a fragment's layers with the learned potential PET-MAD (114 atoms): 1,346 s on 16 vCPUs (AMD EPYC).", "anneals by molecular dynamics, and relaxations with a learned potential, and not DFT (106 atoms): 139 s on one shared H100.", "relaxations with a learned potential, and not DFT, 2 runs (106 to 110 atoms): 1 to 2 s each on one shared H100.", "rev-vdW-DF2 relaxation of a slab in our DFT code, 10 runs (106 to 110 atoms): 68 to 321 s each on 16 vCPUs (AMD EPYC, Intel Xeon).", "rev-vdW-DF2 single point on a slab in our DFT code, with a search for lower electronic states, 4 runs (106 to 110 atoms): 48 to 1,105 s each on 16 vCPUs (AMD EPYC, Intel Xeon).", "a search for a fragment's poses with the learned potential PET-MAD (100 atoms): 318 s on 16 vCPUs (AMD EPYC).", "a search for a fragment's poses among spectators with the learned potential PET-MAD (110 atoms): 431 s on 16 vCPUs (AMD EPYC).", "r²SCAN+rVV10 single point on a slab in our DFT code, with a search for lower electronic states, 2 runs (106 to 110 atoms): 225 to 243 s each on 16 vCPUs (AMD EPYC).", "optB88-vdW single point on a slab in our DFT code, with a search for lower electronic states, 2 runs (106 to 110 atoms): 71 to 95 s each on 16 vCPUs (AMD EPYC).", "RPBE single point on a slab in our DFT code, with a search for lower electronic states, 2 runs (106 to 110 atoms): 48 to 56 s each on 16 vCPUs (AMD EPYC).", "rev-vdW-DF2 force constants of an adsorbate by finite differences in our DFT code (110 atoms): 878 s on 16 vCPUs (Intel Xeon)."]}